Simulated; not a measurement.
{"formula": "In2CrBr8", "space_group": "C2/m", "property": "effective masses", "method": {"name": "r²SCAN+U+rVV10 without spin–orbit coupling or phonons, as the bare bands' conductivity masses, averaged over each edge's carriers at 300 K", "program": "The DFT code and BoltzTraP2 26.3.1"}, "notes": ["A carrier's mass is the harmonic mean over directions.", "The distance to the next band is the least at one k-point, among the states within 0.1 eV of the edge.", "Spin–orbit coupling on its heavy atoms can change the masses markedly.", "The moments are held in their order, which a real crystal may have lost at 300 K. Another order, even of nearly the same energy, can halve or double a heavy mass.", "Values are capped at 50 mₑ. A heavier mass is only rough, and the interpolation's noise can make it far too light.", "These masses can depend strongly on the U, and with the same U two codes differed by a quarter in one of our tests. Real carriers in such a crystal may hop as small polarons, which are left out.", "The remaining notes are on the crystal's structure and ground state.", "In our tests on five chlorides and bromides, the gap in r²SCAN with a U was up to 1.5 eV too narrow.", "r²SCAN+U+rVV10 can choose the wrong magnetic order, or give one to a crystal that really has none."], "caution": "Some of these results are doubtful; see the notes after them.", "structure": {"cell": {"a": 14.051, "b": 7.804, "c": 6.51, "beta": 89.28}, "sites": [["In", "4i", 0.1779, 0, 0.6055], ["Cr", "2a", 0, 0, 0], ["Br", "4i", 0.1814, 0, 0.2213], ["Br", "4i", 0.3437, 0, 0.7262], ["Br", "8j", 0.0715, 0.2349, 0.7664]], "relaxed_in": "r²SCAN+U+rVV10 (U = 1 eV on Cr)", "starting_structure": "a calculated one from the Alexandria database"}, "values": {"electron_mass_mₑ": 9.6, "electron_masses_by_direction_mₑ": {"along b": 3.3, "at 2° from the normal to the bc plane": "over 50", "at 2° from c": "over 50"}, "electron_density_of_states_mass_mₑ": 9.8, "effective_density_of_conduction_states_at_300_K_per_cm3": 7.7e+20, "distance_to_the_next_conduction_band_of_its_spin_eV": 0.01, "hole_mass_mₑ": 8.7, "hole_masses_by_direction_mₑ": {"along a": 3.6, "along b": 15, "along c": "over 50"}, "hole_density_of_states_mass_mₑ": 6.5, "effective_density_of_valence_states_at_300_K_per_cm3": 4.1e+20, "distance_to_the_next_valence_band_of_its_spin_eV": 0.83}, "ground_state": {"method": "r²SCAN+U+rVV10", "program": "dft", "energy_above_hull_meV_per_atom": 79, "magnetic_order": "antiferromagnetic"}, "notes_on_the_results": {"notes": ["Electrons: 3.26 mₑ along b, 210 at 2° from the normal to the bc plane and over 700 at 2° from c, with a harmonic mean of 9.60. Their density-of-states mass, with all bands and valleys, is 9.83 mₑ. At the edge's own wavevector, the next band of its spin lies 0.76 eV higher. Among the states within 0.1 eV of the edge, that vertical distance falls to about 0.01 eV.", "Holes: 3.59 mₑ along a, 14.9 along b and 640 along c, with a harmonic mean of 8.65. Their density-of-states mass, with all bands and valleys, is 6.46 mₑ. At the edge's own wavevector, the next band of its spin lies 0.94 eV lower. Among the states within 0.1 eV of the edge, that vertical distance falls to about 0.83 eV.", "HSE06 puts a band edge in another valley, so the masses may differ from these.", "The gap of these bands, 1.48 eV, is well under HSE06's, 2.55, but HSE06 can overstate the gaps of such compounds, so either may be the nearer.", "The magnetic cell is twice as large as the crystal's primitive cell. That folds the bands, so the next band can be the same one, brought from another wavevector.", "The remaining notes are on the crystal's structure and ground state.", "The crystal's relaxation moved far from the starting structure."], "on_the_method": {"known_error": "We have no test on magnets or on bands as narrow as its electrons' and holes', whose masses depend strongly on the functional and the U, and whose real carriers often hop as small polarons."}}, "run_times": {"this_property": ["r²SCAN+U+rVV10 single point with band energies, 6 runs (22 atoms, 60 k-points, spin-polarised): from 32 s (bands at 1 k-point) to 3.1 min (bands at 320 k-points) on 16 vCPUs, summing to 10 min.", "BoltzTraP2, band interpolation and Boltzmann transport (22 atoms, 8 bands, 298 irreducible k-points): 4 s on 4 vCPUs (AMD EPYC).", "Together these used 2.7 vCPU-hours."]}}